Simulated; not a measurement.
{"film": "amorphous In–Ga–Zn oxide (In:Ga:Zn = 1:2:1)", "defect": "one H in an oxygen vacancy", "method": "Plane-wave PAW DFT in VASP 6.6.1, with the potentials In_d, Ga_d_GW, Zn, O and H, at 450 eV, in a periodic amorphous cell of about 72 metal atoms, made self-consistent at the one k-point (¼, ¼, ¼). Each run begins with a rough one in PBEsol, which in a charged cell gives a BRMIX warning, as it starts from neutral atoms. Every run is a single point at a structure that r²SCAN relaxed in our DFT code, in a cell that a learned potential had quenched. A defect's structure is a minimum from a search about one site. It needn't be the lowest there, nor its charge the stable one. The cell has one defect for about 100 O, and a uniform background cancels any charge. Its O are matched to the perfect film's by the least movement, which also names any vacant site, and a distance from the defect is from the nearest of that site and its H. r²SCAN and LAK are meta-GGAs, and HSE06 is a screened hybrid. A hyperfine coupling, as ESR or ENDOR sees it, is between the cell's one unpaired electron and a nucleus, with the atoms at rest, scalar relativity and no spin–orbit coupling. It has an isotropic (Fermi contact) part and a dipolar one, and its principal values include both. The core's polarisation is included for O, and left out for the metals. The nuclear g-factors are 5.586 for ¹H, −0.758 for ¹⁷O, 1.231 for ¹¹⁵In, 1.344 for ⁶⁹Ga and 0.350 for ⁶⁷Zn, from PySCF's table. An atom's spin is that within its own sphere, so the atoms' spins add up to less than one, and H's small sphere holds only about 37% of a neutral H atom's. The spread is the share of the atoms over which the spin lies, by the participation ratio of their spins' sizes. The pattern's standard deviation is that in field of all the ESR lines together, resolved splittings included, from the couplings of all the cell's In, Ga and H, taken as those isotopes, over all directions, at a g of 2 and in a much greater field. It isn't one line's width, and where one nucleus gives most of it, ESR may see separate lines. In, Ga and Zn count as bonded to O within 2.65, 2.35 and 2.5 Å, and to H within 2.45, 2.2 and 2.25, and H to O within 1.3.", "film's_making": "The film is modelled by 8 cubic, periodic and stoichiometric cells of 171 atoms, with no surface and no hydrogen of their own. A learned potential cooled each from a melt, at 10 K/ps from 1,900 to 700 K, at no pressure. r²SCAN relaxed the cells to zero pressure, though a cube keeps a shear stress of about 1 GPa, and aged them: it put a vacancy (neutral, and +2) or a proton at each O, or a hydride beside each metal atom, relaxed, undid that and relaxed again, and kept any form that was over 0.04 eV lower with no O–O or metal–metal bond. A wider search can still find lower ones. A sputtered or ALD film isn't made so, and its structure may differ.", "known_errors": "Such a form is almost never the stable one, and many sites have none. Of about 2,100, 99% lay over the mean of the two neighbouring charges in HSE06, and a neutral H atom by 1.7 to 3.2 eV. In eight small radicals in r²SCAN, each element's largest principal values were on average within 3% of those of PySCF with all electrons. In another, whose spin lies in a p orbital of O, r²SCAN's isotropic part there was 50% too large, and HSE06's 4%. At a Zn with spin in its d shell, the core's term that is left out can exceed the isotropic coupling. In six defects' cells in r²SCAN, four k-points moved the largest isotropic coupling by at most 3%, though in three the gap closed, so a larger cell, which wasn't tried, might not hold the electron so. LAK's and HSE06's values are at r²SCAN's structure, and would differ at their own. No second code has repeated a film.", "lab_check": "Against the largest principal values at ten nuclei, of interstitial Zn in ZnSe, H in CaF₂, muonium in MgO and the radicals ZnH, GaO and InO, HSE06's median miss was 5%, with eight within 30%, which passes our bars of 15% and three quarters. r²SCAN's was 5%, and LAK's 6%. But the only Ga and In among them, in GaO and InO, were 46 and 68% too small in HSE06, 30 and 44% in r²SCAN, and 10 and 12% in LAK. We found no measured coupling of a vacancy, or in a film.", "series": "Hyperfine couplings: single H atoms in oxygen vacancies in amorphous In–Ga–Zn oxide (In:Ga:Zn = 1:2:1)", "cell": {"name": "cell 6, site 161", "atoms_with_no_defect": "In18 Ga36 Zn18 O99", "side_Å": 13.02, "film's_density_g/cm³": 5.66}, "charge": "0", "hydrogen_is": "H on metal", "metals_about_the_vacant_site_in_the_perfect_film": "InGaZn", "atoms_within_4_Å_of_the_defect_or_described_below,_by_their_numbers_in_this_cell,_xyz_in_Å": "the vacant site: -0.61 0.22 -0.18; H 170: 0.00 0.00 0.00; Zn 59: -0.88 -0.47 1.39; In 15: 1.92 0.02 -0.46; Ga 32: -2.39 0.92 -0.74; O 72: 1.43 -1.72 -1.55; O 92: 2.25 0.09 1.65; O 79: -0.77 1.09 2.53; O 142: 0.29 -1.88 2.13; O 80: 1.55 1.59 -1.84; O 96: -1.37 2.28 -2.07; Ga 18: -1.24 2.59 1.65; O 78: -2.57 2.61 0.25; Ga 37: 0.10 1.60 -3.04; O 85: -2.59 -1.19 2.14; O 102: -3.10 0.27 -2.46; Ga 40: 2.10 -1.63 2.25; Ga 20: 0.36 -1.78 -3.03; O 143: -0.09 3.63 0.62; O 74: -4.19 0.47 -0.02; O 161: -1.41 -2.20 -2.75; O 94: -0.06 -0.10 -3.76; In 2: -4.90 2.48 0.02; In 3: -1.31 4.18 -0.97", "about_this_form": ["In r²SCAN this form's highest filled level lies over the conduction edge or within 0.3 eV of it, so in a larger cell the band may take its electrons."], "electrons": "one more than O²⁻, OH⁻, H⁻ and H₂ need", "spin's_spread": {"r²SCAN": 0.034, "LAK": 0.032, "HSE06": 0.029}, "atom_with_the_most_spin_in_its_sphere": {"r²SCAN": "Ga 32", "LAK": "Ga 32", "HSE06": "Ga 32"}, "nuclei,_which_are_any_H_and_the_atoms_with_the_most_spin_or_contact_density": [{"nucleus": "¹H of atom 170", "neighbours_(and_how_many_O_each_metal_has)": "Zn at 1.71 Å (3 O), In at 1.98 Å (4 O); nearest O at 2.72 and 2.80 Å", "spin_in_s,_p_and_d": {"r²SCAN": "0.023 0.002 0.000", "LAK": "0.022 0.002 0.000", "HSE06": "0.020 0.002 0.000"}, "isotropic_coupling_MHz": {"r²SCAN": 93, "LAK": 90, "HSE06": 79}, "principal_values_MHz": {"r²SCAN": [85, 86, 107], "LAK": [82, 82, 105], "HSE06": [71, 71, 94]}}, {"nucleus": "⁶⁹Ga of atom 32", "neighbours": "O at 1.97, 1.97, 2.00 and 2.16 Å; nearest metal Zn at 2.93 Å", "from_the_defect_Å": 1.99, "in_the_perfect_film": "O at 1.85, 1.92, 1.94, 2.05 and 2.14 Å; nearest metal Zn at 2.89 Å", "moved_from_there_Å": 0.27, "spin_in_s,_p_and_d": {"r²SCAN": "0.158 0.099 0.002", "LAK": "0.168 0.102 0.000", "HSE06": "0.168 0.102 0.005"}, "isotropic_coupling_MHz": {"r²SCAN": 3121, "LAK": 3364, "HSE06": 3299}, "principal_values_MHz": {"r²SCAN": [3060, 3061, 3241], "LAK": [3296, 3297, 3498], "HSE06": [3235, 3236, 3426]}}, {"nucleus": "¹¹⁵In of atom 15", "neighbours": "O at 2.11, 2.12, 2.14 and 2.18 Å; H at 1.98 Å; nearest metal Ga at 3.18 Å", "from_the_defect_Å": 1.98, "in_the_perfect_film": "O at 2.07, 2.08, 2.10, 2.27 and 2.39 Å; nearest metal Ga at 3.23 Å", "moved_from_there_Å": 0.29, "spin_in_s,_p_and_d": {"r²SCAN": "0.036 0.018 0.005", "LAK": "0.035 0.020 0.005", "HSE06": "0.038 0.018 0.006"}, "isotropic_coupling_MHz": {"r²SCAN": 1145, "LAK": 1016, "HSE06": 1090}, "principal_values_MHz": {"r²SCAN": [1121, 1124, 1191], "LAK": [990, 992, 1065], "HSE06": [1065, 1067, 1137]}}, {"nucleus": "¹⁷O of atom 78", "neighbours_(and_how_many_O_each_metal_has)": "Ga at 1.93 Å (4 O), Ga at 1.97 Å (4 O), In at 2.34 Å (5 O), In at 2.36 Å (6 O)", "from_the_defect_Å": 3.12, "in_the_perfect_film": "Ga at 1.94 Å (4 O), Ga at 1.94 Å (5 O), In at 2.34 Å (5 O), In at 2.35 Å (6 O)", "moved_from_there_Å": 0.09, "spin_in_s,_p_and_d": {"r²SCAN": "0.005 0.037 0.000", "LAK": "0.005 0.040 0.000", "HSE06": "0.006 0.038 0.000"}, "isotropic_coupling_MHz": {"r²SCAN": -46.3, "LAK": -47.4, "HSE06": -49.1}, "principal_values_MHz": {"r²SCAN": [-38.4, -38.8, -61.7], "LAK": [-39.5, -39.9, -62.7], "HSE06": [-40.7, -41.1, -65.5]}}, {"nucleus": "¹⁷O of atom 102", "neighbours_(and_how_many_O_each_metal_has)": "Zn at 1.91 Å (4 O), Ga at 1.97 Å (4 O), Zn at 2.11 Å (5 O), In at 2.15 Å (6 O)", "from_the_defect_Å": 3.38, "in_the_perfect_film": "Ga at 1.92 Å (5 O), Zn at 1.93 Å (4 O), Zn at 2.14 Å (5 O), In at 2.15 Å (6 O)", "moved_from_there_Å": 0.12, "spin_in_s,_p_and_d": {"r²SCAN": "0.005 0.036 0.000", "LAK": "0.005 0.041 0.000", "HSE06": "0.005 0.037 0.000"}, "isotropic_coupling_MHz": {"r²SCAN": -47.3, "LAK": -47.7, "HSE06": -46.6}, "principal_values_MHz": {"r²SCAN": [-39.7, -39.8, -62.3], "LAK": [-39.9, -40.1, -63.2], "HSE06": [-38.8, -39.0, -62.1]}}, {"nucleus": "¹¹⁵In of atom 2", "neighbours": "O at 2.09, 2.12, 2.13, 2.16 and 2.34 Å; nearest metal Ga at 3.06 Å", "from_the_defect_Å": 4.86, "in_the_perfect_film": "O at 2.11, 2.14, 2.14, 2.14 and 2.34 Å; nearest metal Ga at 3.12 Å", "moved_from_there_Å": 0.12, "spin_in_s,_p_and_d": {"r²SCAN": "0.009 0.001 0.000", "LAK": "0.008 0.001 0.000", "HSE06": "0.008 0.001 0.000"}, "isotropic_coupling_MHz": {"r²SCAN": 269, "LAK": 218, "HSE06": 232}, "principal_values_MHz": {"r²SCAN": [267, 268, 272], "LAK": [217, 217, 221], "HSE06": [230, 231, 235]}}, {"nucleus": "¹¹⁵In of atom 3", "neighbours": "O at 2.08, 2.10, 2.15, 2.20, 2.36 and 2.54 Å; nearest metal Ga at 3.06 Å", "from_the_defect_Å": 4.1, "in_the_perfect_film": "O at 2.08, 2.10, 2.14, 2.21, 2.35 and 2.48 Å; nearest metal Ga at 3.09 Å", "moved_from_there_Å": 0.05, "spin_in_s,_p_and_d": {"r²SCAN": "0.003 0.000 0.000", "LAK": "0.002 0.000 0.000", "HSE06": "0.003 0.000 0.000"}, "isotropic_coupling_MHz": {"r²SCAN": 83.3, "LAK": 64.8, "HSE06": 72.2}, "principal_values_MHz": {"r²SCAN": [82.6, 82.9, 84.4], "LAK": [64.3, 64.4, 65.8], "HSE06": [71.4, 71.7, 73.4]}}], "ESR_pattern's_standard_deviation_mT": {"whole": {"r²SCAN": 174.0, "LAK": 171.8, "HSE06": 174.8}, "without_the_nucleus_that_adds_most": {"r²SCAN": 121.4, "LAK": 107.1, "HSE06": 114.8}}, "run_times": ["r²SCAN single point with spin, and hyperfine couplings, in VASP (171 atoms): 2,624 s on 16 vCPUs (AMD EPYC).", "LAK single point with spin, and hyperfine couplings, in VASP (171 atoms): 2,884 s on 16 vCPUs (AMD EPYC).", "HSE06 single point with spin, and hyperfine couplings, in VASP (171 atoms): 4,644 s on 32 vCPUs (AMD EPYC)."]}